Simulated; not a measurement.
{"formula": "BaSrCu2O4", "space_group": "Amm2", "property": "electronic permittivity and Born charges", "method": {"name": "HSE06 perturbation theory, with the ions held, on the structure from r²SCAN, in its magnetic order and averaged over that order's domains", "program": "dft", "known_error": "In our tests of HSE06 on 15 magnetic insulators, beside four in which it gave no value or didn't finish, the electronic permittivity was typically 6% from the measured one, and no crystal's mean error was much over 10%, except in two compounds of Eu, whose values were 20 and 51% too high."}, "notes": ["The indices and the reflectance, at normal incidence, hold well below the gap and above the vibrations, and the polarisability is by Clausius and Mossotti's relation. A single permittivity is a mean over directions, and the single index and the reflectance follow from the mean electronic permittivity. The principal indices are listed lowest first, and the birefringence is their spread.", "Tensors have x along a and y in the plane of a and b, and a Born tensor is that of the atom at its site's listed position, with a row for each direction of the field. An element's sites are numbered in the structure's order.", "The structure's stability wasn't tested in HSE06.", "The remaining notes are on the crystal's structure and ground state.", "r²SCAN can choose the wrong magnetic order, or give one to a crystal that really has none."], "caution": "Some of these results are doubtful; see the notes after them.", "values": {"electronic_permittivity": 4.27, "refractive_index": 2.07, "principal_refractive_indices": [1.832, 2.037, 2.301], "birefringence": 0.469, "reflectance_below_the_gap": 0.121, "electronic_polarisability_Å3_per_formula_unit": 15.4, "electronic_permittivity_tensor": [[5.3, 0, 0], [0, 3.36, 0], [0, 0, 4.15]], "born_charges_e": [{"site": "Ba", "mean": 2.72, "tensor": [[2.44, 0, 0], [0, 2.96, 0], [0, 0, 2.77]]}, {"site": "Sr", "mean": 2.52, "tensor": [[2.24, 0, 0], [0, 2.65, 0], [0, 0, 2.66]]}, {"site": "Cu1", "mean": 1.66, "tensor": [[2.62, 0, 0], [0, 0.29, 0], [0, 0, 2.09]]}, {"site": "Cu2", "mean": 1.69, "tensor": [[2.64, 0, 0], [0, 0.39, 0], [0, 0, 2.03]]}, {"site": "O1", "mean": -2.06, "tensor": [[-2.9, 0, 0], [0, -1.23, 0], [0, 0, -2.05]]}, {"site": "O2", "mean": -2.21, "tensor": [[-1.91, 0, 0], [0, -1.78, 0], [0, 0, -2.95]]}, {"site": "O3", "mean": -2.32, "tensor": [[-2.23, 0, 0], [0, -2.15, 0], [0, 0, -2.59]]}, {"site": "O4", "mean": -2.0, "tensor": [[-2.91, 0, 0], [0, -1.12, 0], [0, 0, -1.96]]}]}, "structure": {"cell": {"a": 3.974, "b": 3.785, "c": 16.406}, "sites": [["Ba", "2a", 0, 0, 0], ["Sr", "2b", 0.5, 0, 0.3319], ["Cu", "2a", 0, 0, 0.7288], ["Cu", "2b", 0.5, 0, 0.6064], ["O", "2a", 0, 0, 0.6151], ["O", "2a", 0, 0, 0.8427], ["O", "2b", 0.5, 0, 0.4887], ["O", "2b", 0.5, 0, 0.7226]], "relaxed_in": "r²SCAN", "starting_structure": "a calculated one from the Open Quantum Materials Database"}, "ground_state": {"method": "r²SCAN", "program": "dft", "energy_above_hull_meV_per_atom": 21, "magnetic_order": "antiferromagnetic"}, "notes_on_the_results": {"notes": ["Where the gap without exact exchange is narrow or closed, as it is here, HSE06's electronic permittivity can be far off.", "The remaining notes are on the crystal's structure and ground state.", "Without a U, the gap in r²SCAN of a compound with moments on an open d shell can be several times too narrow."]}, "run_times": {"this_property": ["HSE06 single point (16 atoms, 36 k-points, spin-polarised): 44 s on 16 vCPUs (AMD EPYC).", "HSE06 DFPT permittivity and Born charges with their ground state (16 atoms, 36 k-points, further k-points of its own for the field's response, spin-polarised): 8.7 min on 32 vCPUs (AMD EPYC).", "Together these used 4.8 vCPU-hours."]}}